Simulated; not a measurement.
{"formula": "K3CuZn2F9", "space_group": "C2/m", "property": "relaxed structure and formation energy", "method": {"name": "r²SCAN", "program": "dft", "known_error": "On oxides and halides in our tests, it missed measured formation enthalpies by 0.07 eV per atom and volumes by 1% on average. Its competing phases and elements may have used any of our builds. Put on one zero, their energies agreed within 0.13 meV per atom in nine of ten, but about one magnetic run in fifty ended in another state."}, "notes": ["A learned potential took the relaxation's first steps, and DFT finished it. No distortion of lower symmetry was looked for, except any that an order of spins or orbitals brings, so the crystal may be unstable against one.", "The hull is built from a list of measured and predicted phases of these elements, in the same method. Most of those were relaxed by a learned potential and then loosely by DFT, which in a few left the potential's cell as it was.", "In our tests the cohesive energies of 22 transition metals missed by 0.4 eV per atom on average, and a compound carries its elements' errors in proportion.", "A label such as K1 counts that element's sites, in the structure's order.", "The formation energy is relative to bcc K, fcc Cu, hcp Zn and F₂ molecules.", "Our list of phases has no other structure of this formula, so none was compared.", "Its gap is called direct or indirect in the zone of the magnetic cell, which is twice as large as the crystal's primitive cell and folds its bands.", "r²SCAN can choose the wrong magnetic order, or give one to a crystal that really has none."], "caution": "Some of these results are doubtful; see the notes after them.", "values": {"formation_energy_eV_per_atom": -2.675, "energy_above_hull_meV_per_atom": 13, "cohesive_energy_eV_per_atom": 3.83, "band_gap_eV": 0.88, "gap_is_direct": true, "least_direct_gap_eV": 0.88, "density_g_per_cm3": 4.04, "volume_Å3_per_atom": 13.21, "magnetic_order": "antiferromagnetic", "kind_of_order_is_decided_in_this_method": true, "net_moment_μB_per_formula_unit": 0.0, "dimensions_of_bonding": 3, "is_polar": false, "nearest_neighbours_Å": {"Cu–F": 1.89, "Zn–F": 2.0, "K–F": 2.8}, "neighbours": {"K1 and K2": "12 F at 2.80 to 2.99 Å [KF₁₂ cuboctahedron]", "Cu": "6 F (2 at 1.89 and 4 at 2.09 Å) [CuF₆ octahedron, uneven bonds]", "Zn": "6 F at 2.00 to 2.07 Å [ZnF₆ octahedron]", "F1 and F2": "2 Zn at 2.01 to 2.03 Å (180° apart) and 4 K at 2.85 to 2.88 Å", "F3 and F4": "1 Cu at 1.89 to 2.09 Å, 1 Zn at 2.00 to 2.07 Å (Cu–F–Zn 175 to 176°) and 4 K at 2.80 to 2.99 Å"}, "shortest_distances_of_other_pairs_Å": {"K–Cu": 3.48, "K–Zn": 3.48, "K–K": 3.93, "Cu–Zn": 3.96}, "lowest_mixture_of_other_formulas": [{"formula": "KZnF3", "space_group": "Pm-3m", "share_of_atoms": 0.667, "formation_energy_eV_per_atom": -2.836, "structure_is_from": "the Materials Project"}, {"formula": "KCuF3", "space_group": "I4/mcm", "share_of_atoms": 0.333, "formation_energy_eV_per_atom": -2.39, "structure_is_from": "the Materials Project"}], "energy_above_that_mixture_meV_per_atom": 13}, "structure": {"cell": {"a": 9.834, "b": 5.756, "c": 7.003, "beta": 91.35}, "sites": [["K", "2a", 0, 0, 0], ["K", "4i", 0.3362, 0, 0.334], ["Cu", "2c", 0, 0, 0.5], ["Zn", "4i", 0.3311, 0, 0.8332], ["F", "2b", 0, 0.5, 0], ["F", "4e", 0.25, 0.25, 0], ["F", "4i", 0.1534, 0, 0.6688], ["F", "8j", 0.0918, 0.2542, 0.3345]], "relaxed_in": "r²SCAN", "before_relaxation": {"source": "a calculated one from the Alexandria database", "space_group": "P-3m1", "cell": {"a": 5.818, "c": 7.129}, "sites": [["K", "1a", 0, 0, 0], ["K", "2d", "1/3", "2/3", 0.3356], ["Cu", "1b", 0, 0, 0.5], ["Zn", "2d", "1/3", "2/3", 0.8328], ["F", "3e", 0.5, 0, 0], ["F", "6i", 0.1667, 0.8333, 0.666]]}}, "notes_on_the_results": {"notes": ["The crystal's relaxation began in space group P-3m1 with 15 atoms in the primitive cell, and didn't keep that symmetry.", "Through its 6 F, Cu shares corners with 6 Zn. Through its 6 F, Zn shares corners with 3 Cu and 3 Zn (Zn–F–Zn 180°). That count leaves out K.", "Without a U, the gap in r²SCAN of a compound with moments on an open d shell can be several times too narrow."]}, "run_times": {"relaxation_and_ground_state": ["The learned potential PET-MAD, first guess at the structure, which DFT may not use (15 atoms): 9 s on 4 vCPUs (AMD EPYC).", "r²SCAN single point, 4 runs (15 atoms): from 8 s (4×4×4 k-mesh, spin-polarised) to 28 s (144 k-points, spin-polarised, light settings) on 4 vCPUs, summing to 79 s.", "r²SCAN single point, 10 runs (spin-polarised): from 6 s (15 atoms, 5×5×5 k-mesh, light settings) to 35 s (30 atoms, 108 k-points) on 16 vCPUs (Intel Xeon), summing to 3.1 min.", "r²SCAN relaxation, 3 runs (spin-polarised): from 15 s (30 atoms, 45 k-points, 8 steps) to 22 s (15 atoms, 96 k-points, 8 steps) on 16 vCPUs, summing to 59 s.", "r²SCAN single point with band energies, 3 runs (30 atoms, 108 k-points, spin-polarised): from 28 s (bands at 37 k-points) to 1.7 min (bands at 102 k-points) on 16 vCPUs, summing to 2.8 min.", "Together these used 1.9 vCPU-hours."]}}